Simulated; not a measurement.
{"formula": "Y2IrAl4Ge2", "space_group": "I4/mmm", "property": "electron–phonon coupling and superconductivity", "method": {"name": "Harmonic phonons and their coupling to the electrons by linear response in PBEsol, with spin–orbit coupling, and then the isotropic Eliashberg equations, with an assumed μ* of 0.13, the conventional value (arXiv:cond-mat/9604124), which we take at the phonons' root mean square energy", "program": "dft", "known_error": "In our tests on 11 heavy superconductors it gave 0.4 to 3.4 times the measured transition temperatures, and typically 0.8 times."}, "notes": ["The mesh of phonons stands for a supercell 13 Å wide. The electrons' smearing of 0.4 eV, with which the phonons were calculated, can hide a weak charge-density wave. For the sums over the Fermi surface, the phonons and their coupling were interpolated onto a much denser mesh.", "A transition temperature of zero means that none was found down to 0.1 K.", "It's in PBEsol since we don't run r²SCAN's linear response with spin–orbit coupling."], "caution": "Some of these results are doubtful; see the notes after them.", "structure": {"cell": {"a": 4.205, "c": 19.559}, "sites": [["Y", "4e", 0, 0, 0.1845], ["Ir", "2a", 0, 0, 0], ["Al", "8g", 0, 0.5, 0.0683], ["Ge", "4e", 0, 0, 0.3362]], "relaxed_in": "r²SCAN", "starting_structure": "a guess, made by putting other elements into another crystal's structure, and relaxing or resizing it with learned potentials"}, "values": {"electron_phonon_coupling_lambda": 0.17, "lambda_by_the_element_that_moves": {"Y": 0.05, "Ir": 0.02, "Al": 0.04, "Ge": 0.05}, "three_lowest_branches_share_of_lambda_percent": 18, "most_strongly_coupled_share_of_the_zone_that_gives_half_of_lambda_percent": 38, "superconducting_temperature_K": 0.0, "superconducting_temperature_at_other_mu_star_K": {"0.10": 0, "0.16": 0}, "superconducting_temperature_anisotropic_K": 0.0, "sommerfeld_coefficient_with_phonon_enhancement_mJ_per_K2_per_mol_of_formula_units": 4.8, "states_of_both_spins_at_fermi_level_per_eV_per_atom": 0.19, "plasma_energy_eV": 2.9, "root_mean_square_fermi_speed_1e6_m_per_s": 0.56, "coupling_weighted_logarithmic_mean_phonon_energy_meV": 18, "coupling_weighted_root_mean_square_phonon_energy_meV": 21, "lambda_times_mean_square_phonon_energy_meV2": 75, "phonon_energy_below_which_half_of_lambda_lies_meV": 18, "highest_phonon_energy_meV": 54}, "ground_state": {"method": "r²SCAN", "program": "dft", "energy_above_hull_meV_per_atom": 0, "magnetic_order": "none"}, "notes_on_the_results": {"notes": ["The values aren't for the structure given, but for the one to which it relaxes again in PBEsol without spin–orbit coupling, where its volume is 1.7% smaller.", "The density of states is averaged over much less than 0.1 eV, and a mean over that range differs from it.", "With an eighth of the points on the mesh for the Fermi surface, λ comes out within 1%. The full mesh's density of states is within 3% of the converged one. The phonons' own mesh wasn't refined. The phonons were calculated directly at none of the wavevectors that would double the primitive cell, so an instability there could be missed."]}, "run_times": {"this_property": ["PBEsol single point, 2 runs (9 atoms): 5 s (64 k-points) and 11 s (576 k-points) on 4 vCPUs (Intel Xeon).", "PBEsol relaxation (9 atoms, 243 k-points, 5 steps): 18 s on 4 vCPUs (Intel Xeon).", "PBEsol+SOC DFPT electron–phonon coupling with its ground state, Boltzmann resistivity and Eliashberg equations (9 atoms, 243 k-points, 9-point q-mesh, 4,608-point fine k- and q-mesh): 93 min on 60 vCPUs (Intel Xeon).", "Together these used 93 vCPU-hours."]}}